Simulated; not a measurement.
{"formula": "Ni2Ga", "space_group": "P6_3/mmc", "property": "surface energy and work function", "of": {"face": "(0 0 0 1)", "terminations": ["Ni, with NiGa at 1.24 Å beneath it as cut", "NiGa, with Ni at 1.24 Å beneath it as cut"]}, "method": {"name": "r²SCAN on a slab", "program": "dft", "known_error": "In our r²SCAN tests, work functions were 0.2 eV too low on average and up to 0.7 (37 faces of 16 crystals), and five elements' mean surface energies within 21% of measurement; compounds' are untested."}, "notes": ["The slab has no spin, so any moment that Ni would take up at the face is left out.", "The surface stress is rough: in our test on one face of a metal, it went from 0.8 to 1.9 N/m with the mesh and the thickness.", "The cut breaks 36.1 Ni–Ga (2.48 to 2.62 Å) and 28.9 Ni–Ni (2.48 to 2.62 Å) bonds per nm², for the two new faces together.", "The slab's two sides differ, so its energy and stress are their means, and any pair of numbers is in the order of the terminations.", "The slab is bare and stoichiometric. A learned potential (PET-OMat) chose its cut and starting positions, from which r²SCAN relaxed it, with its middle held. A reconstruction may have been missed, and no other thickness was tried.", "The remaining notes are on the crystal's structure and ground state.", "A real form can lie above another if it is made at high pressure or temperature. DFT can also misrank two forms, as r²SCAN puts rutile above anatase, and hcp Co above bcc."], "caution": "Some of these results are doubtful; see the notes after them.", "values": {"mean_surface_energy_J_per_m2": 1.82, "work_function_eV": [4.0, 4.68], "mean_tensile_surface_stress_averaged_over_directions_N_per_m": 1.0, "outer_atoms_move_out_from_slab_middle_A": [{"Ni": -0.26}, {"Ni": -0.3, "Ga": 0.07}]}, "structure": {"cell": {"a": 3.998, "c": 4.962}, "sites": [["Ni", "2a", 0, 0, 0], ["Ni", "2c", "1/3", "2/3", 0.25], ["Ga", "2d", "1/3", "2/3", 0.75]], "relaxed_in": "r²SCAN", "starting_structure": "a calculated one from the Materials Project", "slab": {"atoms": 18, "thickness_A": 14.9, "surface_cell": {"a": 4.0, "b": 4.0, "gamma": 120.0}}}, "ground_state": {"method": "r²SCAN", "program": "dft", "energy_above_hull_meV_per_atom": 32, "magnetic_order": "none"}, "notes_on_the_results": {"notes": ["Another cut of this face, which the learned potential puts about as low or lower, wasn't calculated to the end or failed a check.", "The remaining notes are on the crystal's structure and ground state.", "The crystal lies 32 meV per atom above another structure of this formula, one built by analogy with a form of Pt₂Ga, in space group Pmma."]}, "run_times": {"this_property": ["The learned potential PET-OMat, first guess at the structure, which DFT may not use (6 atoms): 10 s on 4 vCPUs (AMD EPYC).", "The learned potential PET-OMat, screening and relaxations of candidate slabs, 3 runs (at most 112 atoms): from 44 s (1 face) to 4.8 min (13 faces) on 16 vCPUs (AMD EPYC), summing to 6.7 min.", "r²SCAN relaxation in a fixed cell, 2 runs (cell with vacuum): 66 s (18 atoms, 100 k-points, 5 steps) and 2.6 min (36 atoms, 48 k-points, 4 steps) on 4 vCPUs (Intel Xeon 6975P-C).", "r²SCAN relaxation in a fixed cell (36 atoms, 60 k-points, cell with vacuum, 5 steps): 87 s on 16 vCPUs (AMD EPYC).", "r²SCAN single point, 2 runs: 21 s (12 atoms, 1,463 k-points) and 39 s (36 atoms, 88 k-points, cell with vacuum) on 16 vCPUs (AMD EPYC).", "r²SCAN single point, 5 runs: from 8 s (6 atoms, 14×14×14 k-mesh) to 2.2 min (36 atoms, 112 k-points, cell with vacuum) on 4 vCPUs, summing to 5.0 min.", "r²SCAN relaxation in a fixed cell, 2 runs (cell with vacuum, 4 steps): 20 s (24 atoms, 80 k-points) and 87 s (48 atoms, 40 k-points) on 16 vCPUs (Intel Xeon).", "r²SCAN single point, 2 runs (cell with vacuum): 26 s (24 atoms, 154 k-points) and 94 s (48 atoms, 77 k-points) on 16 vCPUs (Intel Xeon).", "r²SCAN single point (6 atoms, 2,926 k-points): 69 s on 4 vCPUs (Intel Xeon).", "Together these used 4.1 vCPU-hours.", "These runs were for 5 cuts of its faces together."]}}